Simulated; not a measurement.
{"formula": "CaPdSn", "space_group": "P-62m", "property": "band gap", "method": {"name": "HSE06, without phonons or spin–orbit coupling", "program": "dft", "known_error": "In our tests HSE06 closed several narrow gaps, of up to 0.3 eV, and an optical one of 0.75 eV. A zero can also be false where the real crystal has a lower symmetry."}, "caution": "The crystal's structure or ground state is in some doubt; see the notes after the results.", "structure": {"cell": {"a": 7.415, "c": 4.22}, "sites": [["Ca", "3f", 0.409, 0, 0], ["Pd", "1a", 0, 0, 0], ["Pd", "2d", "1/3", "2/3", 0.5], ["Sn", "3g", 0.7473, 0, 0.5]], "relaxed_in": "r²SCAN", "starting_structure": "a calculated one from the Open Quantum Materials Database"}, "values": {"band_gap_eV": 0.0, "band_gap_with_spin_orbit_eV": null}, "ground_state": {"method": "r²SCAN", "program": "dft", "energy_above_hull_meV_per_atom": 38, "band_gap_eV": 0.0, "band_gap_with_spin_orbit_eV": 0.0, "magnetic_order": "none"}, "notes_on_the_results": {"notes": ["HSE06 with spin–orbit coupling wasn't run, since so plain a metal would have no gap with it either.", "The remaining notes are on the crystal's structure and ground state.", "The crystal lies 38 meV per atom above another structure of this formula, one from the Materials Project in space group Pnma."]}, "run_times": {"this_property": ["HSE06 single point with band energies (9 atoms, 112 k-points, bands at 3 k-points): 42 s on 16 vCPUs (AMD EPYC)."]}}